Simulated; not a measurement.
{"formula": "BiTiSbO6", "space_group": "P-31c", "property": "refractive index and optical absorption", "method": {"name": "r²SCAN by independent particles, moved to HSE06's gap, without excitons, local fields, phonons or spin–orbit coupling", "program": "dft", "known_error": "In our tests on 54 crystals with direct gaps over 1.2 eV, it missed the refractive index measured below the gap by 3% on average, while Abbe numbers were about a quarter too high, and absorption near the edge was often only half the measured."}, "notes": ["If p, d or f levels of Bi and Sb form a band edge, spin–orbit coupling mixes them, which can brighten a weak or forbidden transition, though not one that parity forbids, and can shrink the spread between polarisations.", "The onsets share the error of HSE06's gap. In our tests on 25 oxides of early transition metals to which it gave 2 to 4 eV, HSE06 missed the measured gap, mostly an edge of absorption, by 0.4 eV on average, and was usually too wide.", "The remaining notes are on the crystal's structure and ground state.", "With spin–orbit coupling a gap in r²SCAN is usually too narrow, so it needn't be nearer the real one than the gap without."], "caution": "Some of these results are doubtful; see the notes after them.", "values": {"refractive_index_at_long_wavelengths": 2.23, "electronic_permittivity": 4.97, "refractive_index_at_589_nm": 2.32, "refractive_index_at_589_nm_by_polarisation": {"across c": 2.33, "along c": 2.3}, "birefringence_at_long_wavelengths": 0.039, "birefringence_at_589_nm": 0.032, "abbe_number": 19, "onset_of_direct_absorption_at_1_per_μm_eV": 3.88, "onset_above_band_gap_eV": 0.91, "onset_of_direct_absorption_at_10_per_μm_eV": 4.1, "direct_absorption_at_589_nm_per_μm": 0, "efficiency_of_an_ideal_solar_cell_0.5_μm_thick_by_direct_absorption_percent": 1.5}, "structure": {"cell": {"a": 5.231, "c": 9.919}, "sites": [["Bi", "2b", 0, 0, 0], ["Ti", "2c", "1/3", "2/3", 0.25], ["Sb", "2d", "2/3", "1/3", 0.25], ["O", "12i", 0.0023, 0.3715, 0.1413]], "relaxed_in": "r²SCAN", "starting_structure": "a calculated one from the Alexandria database"}, "ground_state": {"method": "r²SCAN", "program": "dft", "energy_above_hull_meV_per_atom": 27, "magnetic_order": "none"}, "notes_on_the_results": {"notes": ["Every transition is moved up by 0.90 eV, which makes the least direct gap 2.97 eV, as in HSE06. That is also its band gap.", "The transition across r²SCAN's least direct gap, at Γ, is weak: its Kane energy 2|p|²/m is 0.28 eV, as a mean over polarisations (0.00 across c and 0.84 along c). The first transition at that point whose mean Kane energy is 1 eV or more lies 2.06 eV higher.", "Direct absorption that is under 1 per μm, but can still matter in a thick piece, begins at the least direct gap of 2.97 eV.", "Some polarisation reaches 1 per μm at 3.14 eV, but from 3.57 to 3.86 eV none does, and only at 3.93 eV do they all. By axis, it is first reached at 3.86 eV across c and 3.14 eV along c. In between, the strongest absorption falls back to 0.71 per μm, at 3.81 eV.", "Up to 10 eV, the mean ε₂, smoothed by 0.1 eV, has peaks of 7.0 at 5.8 eV, 5.9 at 6.5 eV and 6.3 at 8.0 eV.", "Sunlight (AM1.5G) offers 2.0 mA/cm² above the band gap of 2.97 eV, of which a film 500 nm thick on a mirror, with no reflection at its front, absorbs 0.6. With only the radiative loss of a perfect absorber with that gap, a film's efficiency would be 1.5%.", "Spin–orbit coupling, which is left out, narrows the least direct gap by 0.17 eV, and may move the onsets by as much.", "A weaker band lies below the main absorption, and the onset at 1 per μm may be either's.", "The remaining notes are on the crystal's structure and ground state.", "Without spin–orbit coupling, a wide gap in r²SCAN of an oxide of Bi is typically within about 10% of the measured edge of absorption."]}, "run_times": {"this_property": ["HSE06 single point with band energies (18 atoms, 48 k-points, bands at 3 k-points): 27 s on 16 vCPUs (AMD EPYC).", "r²SCAN single point with independent-particle optics, 2 runs (18 atoms, 75 k-points): 15 s (1 k-point for the optics, 36 empty bands) and 4.2 min (62 empty bands, k·p interpolation between the k-points) on 4 vCPUs (AMD EPYC).", "Together these used 25 vCPU-minutes."]}}